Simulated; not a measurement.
{"formula": "KNiAl2(PO4)3·2H2O", "space_group": "C2/c", "property": "magnetic ground state among collinear orders", "method": {"name": "r²SCAN+U (U = 2.4 eV on Ni)", "program": "dft", "known_error": "On oxides and halides with a U in our tests, it told rightly whether a magnet has a net moment or is an antiferromagnet in 158 of 184, missed measured ordered moments by 0.3 μB on average, and gave an order to 10 of 11 that really have none. Its competing phases and elements may have used one too. Put on one zero, their energies agreed within 0.13 meV per atom in nine of ten, but about one magnetic run in fifty ended in another state."}, "notes": ["The moments are spins alone, and a site's is that within a sphere whose radius is about 0.4 of its atom's shortest bond.", "In our tests on oxides of divalent Mn or Ni, the gap in r²SCAN with a U was mostly too narrow, by up to 1.8 eV."], "caution": "Some of these results are doubtful; see the notes after them.", "values": {"magnetic_order": "ferromagnetic", "kind_of_order_is_decided_in_this_method": false, "net_moment_μB_per_formula_unit": 2.0, "magnetisation_T": 0.085, "site_moments_μB": {"Ni": 1.73}}, "structure": {"cell": {"a": 13.067, "b": 10.074, "c": 8.709, "beta": 107.88}, "sites": [["K", "4e", 0, 0.1361, 0.25], ["Ni", "4e", 0, 0.7777, 0.25], ["Al", "8f", 0.1712, 0.4234, 0.5724], ["H", "8f", 0.1461, 0.2773, 0.0471], ["H", "8f", 0.1498, 0.127, 0.9985], ["P", "4e", 0, 0.5027, 0.25], ["P", "8f", 0.2086, 0.1247, 0.6751], ["O", "8f", 0.0621, 0.4121, 0.3876], ["O", "8f", 0.0727, 0.3996, 0.6946], ["O", "8f", 0.0963, 0.0957, 0.6822], ["O", "8f", 0.1026, 0.2038, 0.9878], ["O", "8f", 0.2052, 0.4171, 0.1655], ["O", "8f", 0.2257, 0.0462, 0.5332], ["O", "8f", 0.2323, 0.2723, 0.6574]], "relaxed_in": "r²SCAN+U (U = 2.4 eV on Ni)", "starting_structure": "a calculated one from the Materials Project"}, "ground_state": {"method": "r²SCAN+U", "program": "dft", "energy_above_hull_meV_per_atom": 0}, "notes_on_the_results": {"notes": ["The lowest orders that were compared lie within 1 meV per magnetic atom of each other, so in this method the crystal would order only below about 10 K, if at all, unless other pairs of spins couple more strongly.", "The magnetic order is undecided, since the lowest states are too close to rank with confidence. One of them has opposed spins and no net moment, and the values are for another.", "This is the lowest state found from ten collinear starts. With the full k-points, and relaxed only where that promised a gain, the best other state, in which the share of Ni–Ni pairs that are opposed is all at 6.25 Å and all at 6.67 Å, lies within 0.1 meV per Ni of it."]}}